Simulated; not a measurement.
{"formula": "BeO", "space_group": "P6_3mc", "property": "the elastic constants, and the bulk, shear and Young's moduli, in a hybrid", "method": {"name": "small strains in a hybrid, starting from the crystal as relaxed in B3LYP", "program": "dft", "run_in": "B3LYP", "as_run": ["The DFT code strained the relaxed crystal in B3LYP. Its stresses are corrected for a coarse k-mesh by runs of r²SCAN."], "in_general": "The crystal is strained slightly along each independent direction, in the hybrid that relaxed it and its own magnetic order. Each cell's atoms are relaxed on a coarse k-mesh, and r²SCAN's change of stress on a fine one corrects for that, except in a magnetic or correlated insulator, or where a strain nearly closes r²SCAN's gap. The moduli are Hill's means at 0 K. The DFT code relaxes the crystal and each strained cell's atoms, and gives the stresses. Our own scripts combine them and fit the constants."}, "notes": ["The DFT code strained the relaxed crystal in B3LYP. Its stresses are corrected for a coarse k-mesh by runs of r²SCAN."], "values": {"bulk_modulus_in_GPa": 221, "shear_modulus_in_GPa": 169, "Young's_modulus_in_GPa": 403}, "structure": {"cell": {"a": 2.699, "c": 4.384}, "sites": [["Be", "2b", "1/3", "2/3", 0], ["O", "2b", "1/3", "2/3", 0.3777]], "relaxed_in": "B3LYP", "starting_structure": "a measured one from the Crystallography Open Database"}, "notes_on_the_results": {"notes": ["Elastic constants in GPa (atoms relaxed under strains of about 1%, x along a and y in the plane of a and b): C₁₁ = 460, C₁₂ = 119, C₁₃ = 84.0, C₃₃ = 494, C₄₄ = 151.", "A polycrystal, by Hill's mean: bulk modulus 221 GPa, shear modulus 169 GPa, Young's modulus 403 GPa, Poisson's ratio 0.20.", "Held at the hybrid's lattice and not its own, and with its atoms relaxed, r²SCAN gives a bulk modulus of 217 GPa and a shear modulus of 165 GPa."]}, "run_times": {"this_calculation": ["r²SCAN relaxation in a fixed cell for the elastic constants, 5 runs (4 atoms, 847 k-points): from 2 s (1 step) to 10 s (4 steps) on 4 vCPUs (AMD EPYC), summing to 27 s.", "B3LYP relaxation in a fixed cell for the elastic constants, 4 runs (4 atoms, 144 k-points): from 4 s to 10 s (both of those: 3 steps) on 16 vCPUs (AMD EPYC), summing to 25 s.", "r²SCAN single point for the elastic constants, 8 runs (4 atoms): from 1 s (144 k-points) to 2 s (847 k-points) on 4 vCPUs (AMD EPYC), summing to 10 s.", "Together these used 9.1 vCPU-minutes."]}}